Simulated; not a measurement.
{"formula": "K3Tm(PO4)2", "space_group": "P2_1/m", "property": "electronic permittivity and Born charges", "method": {"name": "HSE06 perturbation theory, with the ions held, on the structure from r²SCAN", "program": "our DFT code", "known_error": "In our tests of HSE06 on 19 crystals without moments, the electronic permittivity was typically 2% from the measured one, and at worst 35% too low, but no tested crystal had 4f in the core."}, "notes": ["The indices and the reflectance, at normal incidence, hold well below the gap and above the vibrations, and the polarisability is by Clausius and Mossotti's relation. A single permittivity is a mean over directions, and the single index and the reflectance follow from the mean electronic permittivity. The principal indices are listed lowest first, and the birefringence is their spread.", "Tensors have x along a and y in the plane of a and b, and a Born tensor is that of the atom at its site's listed position, with a row for each direction of the field. An element's sites are numbered in the structure's order.", "The structure's stability wasn't tested in HSE06.", "The remaining notes are on the crystal's structure and ground state.", "Tm is calculated as trivalent, with its 4f electrons held in the core, so their moment and levels are left out. Its PAW file is pslibrary's, regenerated with an added f projector that was set by agreement with VASP.", "Tm's empty 4f level may really lie below the conduction band, and narrow the gap.", "The gap in r²SCAN is usually too narrow, unless a real 4f level lies inside it."], "values": {"electronic_permittivity": 2.62, "refractive_index": 1.62, "principal_refractive_indices": [1.595, 1.624, 1.633], "birefringence": 0.038, "reflectance_below_the_gap": 0.056, "electronic_polarisability_Å3_per_formula_unit": 16.0, "electronic_permittivity_tensor": [[2.55, 0, 0.01], [0, 2.64, 0], [0.01, 0, 2.66]], "born_charges_e": [{"site": "K1", "mean": 1.25, "tensor": [[1.37, 0, 0.1], [0, 1.17, 0], [0.08, 0, 1.2]]}, {"site": "K2", "mean": 1.19, "tensor": [[1.18, 0, 0.01], [0, 1.18, 0], [0.03, 0, 1.21]]}, {"site": "K3", "mean": 1.22, "tensor": [[1.36, 0, 0.04], [0, 1.15, 0], [0.03, 0, 1.14]]}, {"site": "Tm", "mean": 3.87, "tensor": [[3.17, 0, 0.04], [0, 4.13, 0], [0.19, 0, 4.3]]}, {"site": "P1", "mean": 3.19, "tensor": [[2.64, 0, 0.02], [0, 3.51, 0], [-0.31, 0, 3.41]]}, {"site": "P2", "mean": 3.52, "tensor": [[3.33, 0, 0.01], [0, 3.62, 0], [0.08, 0, 3.62]]}, {"site": "O1", "mean": -1.67, "tensor": [[-1.61, 0, -0.31], [0, -1.27, 0], [-0.17, 0, -2.14]]}, {"site": "O2", "mean": -1.65, "tensor": [[-1.83, 0, 0.23], [0, -1.32, 0], [0.31, 0, -1.8]]}, {"site": "O3", "mean": -1.86, "tensor": [[-1.45, 0, 0.51], [0, -1.32, 0], [0.55, 0, -2.8]]}, {"site": "O4", "mean": -1.66, "tensor": [[-2.36, 0, 0.01], [0, -1.29, 0], [0, 0, -1.35]]}, {"site": "O5", "mean": -1.78, "tensor": [[-1.39, 0.07, 0.05], [0.09, -2.29, 0.56], [0.02, 0.59, -1.65]]}, {"site": "O6", "mean": -1.92, "tensor": [[-1.51, 0.55, -0.38], [0.66, -2.49, 0.77], [-0.42, 0.71, -1.75]]}]}, "structure": {"cell": {"a": 7.355, "b": 5.594, "c": 9.275, "beta": 90.83}, "sites": [["K", "2e", 0.0033, 0.25, 0.1913], ["K", "2e", 0.2964, 0.25, 0.9199], ["K", "2e", 0.865, 0.25, 0.5869], ["Tm", "2e", 0.5073, 0.25, 0.2877], ["P", "2e", 0.3177, 0.25, 0.5725], ["P", "2e", 0.726, 0.25, 0.9083], ["O", "2e", 0.2152, 0.25, 0.4257], ["O", "2e", 0.52, 0.25, 0.535], ["O", "2e", 0.6674, 0.25, 0.0677], ["O", "2e", 0.9327, 0.25, 0.8964], ["O", "4f", 0.2685, 0.0252, 0.6613], ["O", "4f", 0.3522, 0.525, 0.168]], "relaxed_in": "r²SCAN", "starting_structure": "a calculated one from the Materials Project"}, "ground_state": {"method": "r²SCAN", "program": "our DFT code", "energy_above_hull_meV_per_atom": 0, "magnetic_order_without_4f_moments": "none"}, "run_times": {"this_property": ["Our DFT code, HSE06 single point (28 atoms, 8 k-points): 73 s on 16 vCPUs (Intel Xeon).", "Our DFT code, HSE06 DFPT permittivity and Born charges with their ground state (28 atoms, 8 k-points): 10 min on 16 vCPUs (Intel Xeon).", "Together these used 3.0 vCPU-hours."]}}